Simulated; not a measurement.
{"formula": "MgInGaSe4", "space_group": "I-4", "property": "electronic permittivity and Born charges", "method": {"name": "HSE06 perturbation theory, with the ions held, on the structure from r²SCAN+rVV10", "program": "dft", "known_error": "In our tests of HSE06 on 19 crystals without moments, the electronic permittivity was typically 2% from the measured one, and at worst 35% too low."}, "notes": ["The indices and the reflectance, at normal incidence, hold well below the gap and above the vibrations, and the polarisability is by Clausius and Mossotti's relation. A single permittivity is a mean over directions, and the single index and the reflectance follow from the mean electronic permittivity. The principal indices are listed lowest first, and the birefringence is their spread.", "Tensors have x along a and y in the plane of a and b, and a Born tensor is that of the atom at its site's listed position, with a row for each direction of the field.", "The structure's stability wasn't tested in HSE06.", "The remaining notes are on the crystal's structure and ground state.", "The gap in r²SCAN+rVV10 is typically 20 to 30% too narrow, by our tests."], "caution": "Some of these results are doubtful; see the notes after them.", "values": {"electronic_permittivity": 5.87, "refractive_index": 2.42, "principal_refractive_indices": [2.41, 2.41, 2.45], "birefringence": 0.041, "reflectance_below_the_gap": 0.173, "electronic_polarisability_Å3_per_formula_unit": 27.3, "electronic_permittivity_tensor": [[5.81, 0, 0], [0, 5.81, 0], [0, 0, 6.0]], "born_charges_e": [{"site": "Mg", "mean": 1.99, "tensor": [[2.13, -0.41, 0], [0.41, 2.13, 0], [0, 0, 1.69]]}, {"site": "In", "mean": 2.77, "tensor": [[2.6, -0.36, 0], [0.36, 2.6, 0], [0, 0, 3.1]]}, {"site": "Ga", "mean": 2.58, "tensor": [[2.48, 0.7, 0], [-0.7, 2.48, 0], [0, 0, 2.79]]}, {"site": "Se", "mean": -1.83, "tensor": [[-1.96, -0.33, -0.55], [-0.37, -1.64, 0.3], [-0.46, 0.17, -1.9]]}]}, "structure": {"cell": {"a": 5.708, "c": 11.333}, "sites": [["Mg", "2a", 0, 0, 0], ["In", "2c", 0, 0.5, 0.25], ["Ga", "2b", 0, 0, 0.5], ["Se", "8g", 0.2142, 0.2604, 0.629]], "relaxed_in": "r²SCAN+rVV10", "starting_structure": "a calculated one, made by putting other elements into a structure from the Materials Project or the Crystallography Open Database and relaxing it with the learned potential PET-OMat"}, "ground_state": {"method": "r²SCAN+rVV10", "program": "dft", "energy_above_hull_meV_per_atom": 6, "magnetic_order": "none"}, "notes_on_the_results": {"notes": ["Those differ slightly, which adds to the error of any difference between the runs, and can by itself fail a check.", "The field's k-mesh was a little too coarse. So HSE06's response is corrected by two thirds of the change that r²SCAN shows from that mesh to a converged one, since HSE06's electronic permittivity changed by about that share in our tests. Uncorrected, the mean electronic permittivity is 5.69."]}, "run_times": {"this_property": ["HSE06 single point (7 atoms, 3×3×3 k-mesh): 8 s on 16 vCPUs (AMD EPYC).", "HSE06 DFPT permittivity and Born charges with their ground state (7 atoms, 3×3×3 k-mesh): 3.9 min on 16 vCPUs (Intel Xeon).", "r²SCAN DFPT permittivity and Born charges with their ground state (7 atoms, 3×3×3 k-mesh): 2.0 min on 4 vCPUs (Intel Xeon).", "r²SCAN DFPT permittivity and Born charges with their ground state (7 atoms, 75 k-points, 7×7×7 k-mesh for the density and further k-points of its own for the field's response): 30 s on 16 vCPUs (AMD EPYC).", "Together these used 80 vCPU-minutes."]}}